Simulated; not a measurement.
{"formula": "Ba2SrRhO6", "space_group": "Fm-3m", "property": "orbital make-up of the electronic states", "method": {"name": "r²SCAN, with Löwdin's projections of the states", "program": "our DFT code", "known_error": "In our tests on 61 crystals, our DFT code and VASP agreed within 0.05 eV on a centre and 1 point on a share nine times in ten, but another choice of orbitals often changes a share by 10 to 60% of itself, and typically moves a centre by 0.1 eV, or by 0.3 for an early metal's d and 0.7 for a metal's p."}, "notes": ["Our DFT code projects the states on free atoms' orbitals, made orthogonal by Löwdin's method, and our own script averages over energy, so counts and shares are approximate.", "A shell's centre is the mean energy of the middle 80% of its filled states, over all its element's atoms, and its marks are the means around their 10% and 90% points. Its count includes its share of the bonds, so a formally empty shell has one too.", "What a shell has below the lowest energy that is counted, as in the 2s bands of N, O and F, is left out, so its count can be short.", "Energies are from the valence-band top, and states are counted down to −12 eV, or −17 for Ba 5p. A shell may have gaps between its marks, so its centre is a mean and needn't be a level. Weight in a distant band can pull a mark far out, and the centre too.", "The shares of the highest filled and the lowest empty state are means over any states that are degenerate with them. Those within 0.3 eV can differ, since a flatter band nearby can outweigh that state.", "The rest of the states lies in shells that aren't named, such as most elements' outer s, or in no orbital, as between the atoms. Most metals' empty p shells aren't projected on, so their neighbours' counts and shares take in part of that weight.", "The empty d shells of Ba and Sr are projected on for the shares, and not for the counts.", "The d shells of Ba and Sr are wide enough to take in part of the neighbours' states, so their weight in the filled states can be too high.", "These states are calculated without spin–orbit coupling, which would split Ba 5p.", "The remaining notes are on the crystal's structure and ground state.", "r²SCAN can choose the wrong magnetic order, or give one to a crystal that really has none."], "caution": "The crystal's structure or ground state is in some doubt; see the notes after the results.", "values": {"filled_shells": {"Ba 5p": {"electrons_per_atom": 5.9, "centre_eV": -11.3, "lower_mark_eV": -11.5, "upper_mark_eV": -11.2}, "Rh 4d": {"electrons_per_atom": 6.3, "centre_eV": -4.84, "lower_mark_eV": -5.7, "upper_mark_eV": -1.2}, "O 2p": {"electrons_per_atom": 5.1, "centre_eV": -1.82, "lower_mark_eV": -4.8, "upper_mark_eV": -0.4}}, "shares_within_0.3_eV_of_the_valence_band_top_percent": {"O 2p": 89, "Rh 4d": 7, "Ba 5d": 2, "Sr 4d": 1, "the rest": 2}, "shares_within_0.3_eV_of_the_conduction_band_bottom_percent": {"Rh 4d": 47, "O 2p": 40, "Sr 4d": 6, "Ba 5d": 4, "the rest": 3}, "shares_of_the_highest_filled_state_percent": {"O 2p": 98, "Ba 5d": 1, "the rest": 1}, "shares_of_the_lowest_empty_state_percent": {"Rh 4d": 49, "O 2p": 32, "Sr 4d": 10, "Ba 5d": 5, "the rest": 4}}, "structure": {"cell": {"a": 8.545}, "sites": [["Ba", "8c", 0.25, 0.25, 0.25], ["Sr", "4a", 0, 0, 0], ["Rh", "4b", 0.5, 0.5, 0.5], ["O", "24e", 0.2759, 0, 0]], "relaxed_in": "r²SCAN", "starting_structure": "a calculated one from the Alexandria database"}, "ground_state": {"method": "r²SCAN", "program": "our DFT code", "energy_above_hull_meV_per_atom": 10, "magnetic_order": "antiferromagnetic"}, "notes_on_the_results": {"notes": ["The highest energy at which Ba 5p holds most of the states is −11.14 eV, and the next band begins 5.25 eV above that.", "The remaining notes are on the crystal's structure and ground state.", "The crystal lies 10 meV per atom above another structure of this formula, one from Alexandria in space group P2_1/c.", "Without a U, the gap in r²SCAN of a compound with moments on an open d shell can be several times too narrow.", "The ground state leaves out spin–orbit coupling, which is strong on Rh, and can change or remove the moments, and with them the order and any gap."]}, "run_times": {"this_property": ["Our DFT code, r²SCAN single point with density of states, 2 runs (20 atoms, 100 k-points, 567-point k-mesh for the density of states, spin-polarised): 47 to 51 s each on 16 vCPUs (AMD EPYC).", "Of these, the runs added for the analysis of the shells (methods run: r²SCAN) used 13 vCPU-minutes.", "Of these, the runs added for the analysis of the band edges (methods run: r²SCAN) used 14 vCPU-minutes.", "A calculation may also rest on runs that weren't added for it."]}}